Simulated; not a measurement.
{"formula": "SiP2O7", "space_group": "Pa-3", "property": "relaxed structure and ground state", "method": {"name": "rVV10", "program": "VASP 6.6.1", "in_general": "The crystal is relaxed with density functional theory in VASP, a plane-wave PAW code, using rVV10, a nonlocal van der Waals functional, with spin. DFT starts from a learned potential's guess (PET-MAD or PET-OMat) where that lies near the starting structure, and from the starting structure too where the guess goes far. A few collinear magnetic orders are tried wherever a moment survives, and the relaxation keeps the starting symmetry unless such an order lowers it. All this is at 0 K, for perfectly ordered crystals, without zero-point energy, spin–orbit coupling or a Hubbard U. VASP gives the energies, forces and stresses, and our own optimiser moves the atoms and the cell, with the stress corrected for the finite cutoff.", "caveats": ["This is the small average cell, with straight P–O–P links. The real cubic crystal has a cell 27 times as large, in which most are bent."]}, "values": {"volume_Å3_per_atom": 11.47, "density_g_per_cm3": 2.92, "formation_energy_eV_per_atom": -2.288, "band_gap_eV": 5.26, "least_direct_gap_eV": 5.26, "magnetic_order": "none"}, "structure": {"cell": {"a": 7.713}, "sites": [["Si", "4a", 0, 0, 0], ["P", "8c", 0.3792, 0.3792, 0.3792], ["O", "4b", 0.5, 0.5, 0.5], ["O", "24d", 0.0615, 0.692, 0.3909]], "relaxed_in": "rVV10", "starting_structure": "a calculated one from the Materials Project", "before_relaxation": {"space_group": "Pa-3", "cell": {"a": 7.734}, "sites": [["Si", "4a", 0, 0, 0], ["P", "8c", 0.381, 0.381, 0.381], ["O", "4b", 0.5, 0.5, 0.5], ["O", "24d", 0.0609, 0.6952, 0.3988]]}}, "notes_on_the_results": {"notes": ["Relaxed SiP₂O₇: space group Pa-3, 40 atoms in the primitive cell, 11.47 Å³ per atom, 2.92 g/cm³", "Neighbours: Si has 6 O at 1.77 Å [SiO₆ octahedron]. P has 4 O (3 at 1.52 and 1 at 1.61 Å). O1 has 2 P at 1.61 Å (180° apart). O2 has 1 P at 1.52 Å and 1 Si at 1.77 Å (P–O–Si 155°).", "Formation energy: −2.288 eV per atom, from Si (space group Fd-3m), black P (space group Cmce; measured enthalpies start from red P or else from white P, which lies higher) and O₂ molecules.", "Magnetism: no moments survive from a start with parallel spins.", "Band gap (rVV10): 5.26 eV, direct, at Γ."]}, "run_times": {"this_calculation": ["The learned potential PET-MAD, first guess at the structure, which DFT may not use (40 atoms): 16 s on 4 vCPUs (AMD EPYC).", "VASP, rVV10 single point, 2 runs (40 atoms): 91 s (3×3×3 k-mesh, spin-polarised, light settings) and 2.2 min (54 k-points) on 32 vCPUs.", "The learned potential PET-OMat, finite-difference Hessian to precondition DFT's relaxation (40 atoms): 12 s on 4 vCPUs (AMD EPYC).", "VASP, rVV10 relaxation (40 atoms, 3×3×3 k-mesh, 3 steps): 2.6 min on 32 vCPUs (Intel Xeon).", "VASP, rVV10 single point with band energies (40 atoms, 3×3×3 k-mesh, bands at 24 k-points): 3.9 min on 32 vCPUs (AMD EPYC).", "Together these used 5.5 vCPU-hours."]}}